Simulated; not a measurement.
{"formula": "Cu3NbS4", "space_group": "P-43m", "property": "refractive index and optical absorption", "method": {"name": "r²SCAN by independent particles, moved to HSE06's gap, without excitons, local fields, phonons or spin–orbit coupling", "program": "dft", "known_error": "In our tests on 54 crystals with direct gaps over 1.2 eV, it missed the refractive index measured below the gap by 3% on average, while Abbe numbers were about a quarter too high, and absorption near the edge was often only half the measured."}, "notes": ["The onsets share the error of HSE06's gap. In our tests on nine compounds of Cu with an early transition metal, HSE06 was usually too wide, by 0.3 eV on average, and in two such oxides of Ag it was within 0.25.", "Coordinates of k are in the reciprocal axes of the conventional cell.", "The remaining notes are on the crystal's structure and ground state.", "r²SCAN puts Cu's and Ag's filled d levels too high, so such a compound's gap is typically 0.6 to 1.1 eV too narrow, and can close."], "caution": "Some of these results are doubtful; see the notes after them.", "values": {"refractive_index_at_long_wavelengths": 2.54, "electronic_permittivity": 6.44, "refractive_index_at_589_nm": 2.74, "abbe_number": 9.3, "onset_of_direct_absorption_at_1_per_μm_eV": 3.16, "onset_above_band_gap_eV": 0.53, "onset_of_direct_absorption_at_10_per_μm_eV": 3.31, "direct_absorption_at_589_nm_per_μm": 0, "efficiency_of_an_ideal_solar_cell_0.5_μm_thick_by_direct_absorption_percent": 2.5}, "structure": {"cell": {"a": 5.485}, "sites": [["Cu", "3c", 0, 0.5, 0.5], ["Nb", "1b", 0.5, 0.5, 0.5], ["S", "4e", 0.2568, 0.2568, 0.2568]], "relaxed_in": "r²SCAN", "starting_structure": "a measured one from the Crystallography Open Database"}, "ground_state": {"method": "r²SCAN", "program": "dft", "energy_above_hull_meV_per_atom": 0, "magnetic_order": "none"}, "notes_on_the_results": {"notes": ["Every transition is moved up by 0.85 eV, which makes the least direct gap 3.11 eV, as in HSE06. The band gap in HSE06 is 2.63 eV, and without phonons nothing is absorbed between the two.", "The transition across r²SCAN's least direct gap, at a point near k = (0.5, 0.5, 0.3), is forbidden or nearly so: its Kane energy 2|p|²/m is under 0.01 eV. The first transition at that point whose mean Kane energy is 1 eV or more lies 2.64 eV higher.", "Up to 10 eV, the mean ε₂, smoothed, has peaks of 12 at 4.6 eV and 8.6 at 7.3 eV.", "Sunlight (AM1.5G) offers 4.7 mA/cm² above the band gap of 2.63 eV, of which a film 500 nm thick on a mirror, with no reflection at its front, absorbs 1.2. With only the radiative loss of a perfect absorber with that gap, a film's efficiency would be 2.5%. That counts only direct absorption. With so indirect a gap a real film also absorbs with a phonon's help, as silicon does, and could be far more efficient."]}, "run_times": {"this_property": ["HSE06 single point with band energies (8 atoms, 54 k-points, bands at 5 k-points): 31 s on 16 vCPUs (AMD EPYC).", "r²SCAN single point with independent-particle optics, 2 runs (8 atoms, 5×5×5 k-mesh): 7 s (1 k-point for the optics, 19 empty bands) and 46 s (38 empty bands) on 4 vCPUs (AMD EPYC).", "Together these used 12 vCPU-minutes."]}}